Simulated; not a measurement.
{"formula": "SrCaMgP2", "space_group": "Cmc2_1", "property": "band gap under pressure", "method": {"name": "r²SCAN+rVV10, from cells of slightly less and more volume with the shape and atoms relaxed, at 0 K", "program": "dft", "known_error": "In our tests of r²SCAN on nine mostly stiff crystals without moments, the gap's dE/d ln V was on average 1.0 eV from the measured one and its dE/dP 7 meV per GPa, though a soft crystal's error per GPa can be many times that."}, "notes": ["The remaining notes are on the crystal's structure and ground state.", "The gap in r²SCAN+rVV10 is typically 20 to 30% too narrow, by our tests."], "structure": {"cell": {"a": 4.263, "b": 16.576, "c": 6.967}, "sites": [["Sr", "4a", 0, 0.2002, 0], ["Ca", "4a", 0, 0.0303, 0.3127], ["Mg", "4a", 0, 0.4048, 0.1521], ["P", "4a", 0, 0.1683, 0.5574], ["P", "4a", 0, 0.4431, 0.5201]], "relaxed_in": "r²SCAN+rVV10", "starting_structure": "a calculated one from the Open Quantum Materials Database"}, "values": {"gap_slope_with_pressure_meV_per_GPa": -83.2, "gap_slope_with_log_volume_eV": 3.92, "least_direct_gap_slope_with_log_volume_eV": 3.14, "hydrostatic_bulk_modulus_GPa": 47.2}, "ground_state": {"method": "r²SCAN+rVV10", "program": "dft", "energy_above_hull_meV_per_atom": 0, "band_gap_eV": 1.41, "magnetic_order": "none"}, "notes_on_the_results": {"notes": ["With 2% less and more volume (steps of 0.02 in ln V), and the shape and atoms relaxed, the pressure changes by +0.98 and −0.91 GPa, which is a bulk modulus of 47.2 GPa. Each 1% of volume changes a by 0.18%, b by 0.18% and c by 0.63%.", "The r²SCAN+rVV10 gap changes by −80 meV when squeezed and by +77 meV when stretched, so dE/d ln V is 3.92 eV and dE/dP is −83.2 meV per GPa.", "The least direct gap changes by −64 meV when squeezed and by +62 meV when stretched, so its dE/d ln V is 3.14 eV and its dE/dP is −66.6 meV per GPa."]}, "run_times": {"this_property": ["r²SCAN+rVV10 relaxation in a fixed cell, 6 runs (10 atoms, 162 k-points): from 14 s (2 steps) to 22 s (4 steps) on 16 vCPUs (AMD EPYC), summing to 1.8 min.", "r²SCAN+rVV10 single point with band energies, 3 runs (10 atoms, 48 k-points): from 16 s (bands at 27 k-points) to 21 s (bands at 50 k-points) on 4 vCPUs (AMD EPYC), summing to 58 s.", "Together these used 33 vCPU-minutes."]}}